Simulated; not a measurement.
{"formula": "Cs2ZnGe3S8", "space_group": "P2_1/c", "property": "relaxed structure and ground state", "method": {"name": "r²SCAN0", "program": "dft", "in_general": "The crystal is relaxed with density functional theory in a plane-wave PAW code, using r²SCAN0, a hybrid of r²SCAN with a quarter of exact exchange, with spin. DFT starts from a learned potential's guess (PET-MAD or PET-OMat) where that lies near the starting structure, and from the starting structure too where the guess goes far. A few collinear magnetic orders are tried wherever a moment survives, and the relaxation keeps the starting symmetry unless such an order lowers it. All this is at 0 K, for perfectly ordered crystals, without zero-point energy, spin–orbit coupling, a Hubbard U or long-range dispersion forces. Here r²SCAN relaxes each crystal first and searches its magnetic orders. r²SCAN0 then relaxes it again on a coarser k-mesh, and its energy is corrected to the usual mesh by the change that r²SCAN shows between the two. In HSE06, where we tested it, that leaves an error of about 2 meV per atom in an insulator, and up to 20 in a metal. Where both functionals give a crystal no moments and a gap of over 0.15 eV, and r²SCAN shows that the coarser mesh displaces its structure, that is corrected in the same way.", "caveats": ["Here k is in the reciprocal axes of the conventional cell. r²SCAN0 is meant for wide gaps. In our tests, those that it put under 5 eV were 0.8 eV too wide on average."]}, "structure": {"cell": {"a": 7.302, "b": 17.01, "c": 15.686, "beta": 124.36}, "sites": [["Cs", "4e", 0.1744, 0.0623, 0.3955], ["Cs", "4e", 0.2317, 0.6516, 0.4498], ["Zn", "4e", 0.1955, 0.1445, 0.7353], ["Ge", "4e", 0.3162, 0.6457, 0.7729], ["Ge", "4e", 0.4721, 0.0229, 0.2032], ["Ge", "4e", 0.4804, 0.686, 0.2109], ["S", "4e", 0.1941, 0.6443, 0.8712], ["S", "4e", 0.1713, 0.5436, 0.6606], ["S", "4e", 0.1751, 0.7514, 0.1628], ["S", "4e", 0.3208, 0.0301, 0.8381], ["S", "4e", 0.3128, 0.2383, 0.3309], ["S", "4e", 0.3502, 0.1404, 0.1272], ["S", "4e", 0.3563, 0.5679, 0.1343], ["S", "4e", 0.3246, 0.146, 0.6293]], "relaxed_in": "r²SCAN0", "starting_structure": "a calculated one from the Open Quantum Materials Database", "before_relaxation": {"space_group": "P2_1/c", "cell": {"a": 7.311, "b": 17.079, "c": 14.728, "beta": 116.02}, "sites": [["Cs", "4e", 0.1329, 0.0613, 0.3893], ["Cs", "4e", 0.2206, 0.6509, 0.4546], ["Zn", "4e", 0.2406, 0.1464, 0.743], ["Ge", "4e", 0.2767, 0.6491, 0.7772], ["Ge", "4e", 0.4628, 0.0204, 0.2021], ["Ge", "4e", 0.4766, 0.6847, 0.2061], ["S", "4e", 0.1095, 0.6475, 0.8701], ["S", "4e", 0.1696, 0.5441, 0.6673], ["S", "4e", 0.1764, 0.7418, 0.175], ["S", "4e", 0.3317, 0.0344, 0.8494], ["S", "4e", 0.3411, 0.2457, 0.3546], ["S", "4e", 0.3617, 0.1408, 0.1315], ["S", "4e", 0.3883, 0.5632, 0.1346], ["S", "4e", 0.3928, 0.149, 0.6312]]}}, "values": {"volume_Å3_per_atom": 28.72, "density_g_per_cm3": 3.33, "formation_energy_eV_per_atom": -0.908, "band_gap_eV": 4.34, "least_direct_gap_eV": 4.34, "magnetic_order": "none"}, "notes_on_the_results": {"notes": ["Relaxed Cs₂ZnGe₃S₈: space group P2_1/c, 56 atoms in the primitive cell, 28.72 Å³ per atom, 3.33 g/cm³", "Neighbours: Cs1 has 10 S at 3.48 to 4.19 Å and 1 Zn at 4.20 Å [1 more S at 4.94 Å]. Cs2 has 10 S at 3.64 to 4.20 Å [1 more S at 4.61 Å]. Zn has 4 S (1 at 2.33, 2 at 2.35 and 1 at 2.36 Å) [ZnS₄ tetrahedron, angles 107 to 114°]. Ge1, Ge2 and Ge3 have 4 S at 2.15 to 2.27 Å [GeS₄ tetrahedron, angles 95 to 117°]. S1 and S5 have 1 Ge at 2.15 to 2.17 Å, 1 Zn at 2.35 Å (Ge–S–Zn 103 to 108°) and 3 Cs (2 at 3.49 to 3.67 and 1 at 4.19 to 4.20 Å). S2 and S7 have 2 Ge at 2.21 to 2.27 Å (84 to 102° apart) and 3 Cs at 3.63 to 4.11 Å. S3 and S6 have 2 Ge at 2.21 to 2.26 Å (85 to 101° apart) and 2 Cs at 3.71 to 3.95 Å. S4 has 1 Ge at 2.15 Å, 1 Zn at 2.36 Å (Ge–S–Zn 102°) and 3 Cs (1 at 3.71, 1 at 3.74 and 1 at 3.78 Å). S8 has 1 Ge at 2.17 Å, 1 Zn at 2.33 Å (Ge–S–Zn 108°) and 1 Cs at 3.48 Å. The shortest Ge–Ge distance is 3.02 Å and Zn–Ge 3.50 Å.", "DFT ends in this structure both from the starting structure and from a learned potential's guess. Those two relaxations were in r²SCAN, from whose result r²SCAN0 went on.", "Formation energy: −0.908 eV per atom, from bcc Cs (space group Im-3m), hcp Zn (space group P6_3/mmc), Ge (space group Fd-3m) and orthorhombic S₈ (space group Fddd).", "Magnetism: no moments.", "r²SCAN had relaxed the crystal to 28.80 Å³ per atom.", "Band gap (r²SCAN0): 4.34 eV, direct, at Γ. The valence bands are as high at a point near k = (0.47, 0, −0.13), to within 0.01 eV. On this structure r²SCAN's gap is 2.64 eV, and direct. Here k is in the reciprocal axes of the conventional cell. r²SCAN0 is meant for wide gaps. In our tests, those that it put under 5 eV were 0.8 eV too wide on average."]}, "run_times": {"this_calculation": ["The learned potential PET-MAD, first guess at the structure, which DFT may not use (56 atoms): 15 s on 4 vCPUs (Intel Xeon).", "r²SCAN single point, 4 runs (56 atoms): from 32 s (36 k-points) to 4.5 min (8 k-points, spin-polarised) on 16 vCPUs, summing to 10 min.", "r²SCAN single point (56 atoms, 4 k-points): 94 s on 4 vCPUs (Intel Xeon).", "r²SCAN relaxation, 3 runs (56 atoms): from 14 s (6 k-points, 2 steps) to 55 s (8 k-points, 7 steps) on 16 vCPUs, summing to 1.8 min.", "r²SCAN0 relaxation (56 atoms, 4 k-points, 6 steps): 4.8 min on 32 vCPUs (AMD EPYC).", "r²SCAN single point with band energies, 2 runs (56 atoms, 8 k-points): 24 s (bands at 15 k-points) and 42 s (bands at 33 k-points) on 16 vCPUs (AMD EPYC).", "r²SCAN0 single point with band energies (56 atoms, 4 k-points, bands at 1 k-point): 68 s on 32 vCPUs (Intel Xeon).", "Together these used 6.7 vCPU-hours."]}}